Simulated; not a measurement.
{"material": "amorphous SiO₂/largely crystalline HfO₂ with an oxide layer of 75% Tc and 25% Ba", "family": "dipole layers between amorphous silica and largely crystalline hafnia", "design": {"dopant": "Tc", "codopant": "Ba", "share": 25}, "added_cations_1e14_per_cm2": {"Ba": 1.81, "Tc": 5.44}, "method": "Learned potentials made this structure. NEP89 quenched the two films, and PET-MAD relaxed them, and then, with every mass set to 25 u, melted the middle of the stack at 5000 K, held it at 3200 K for 4.5 ps, cooled it to 1400 K in 9 ps and then to 100 K, and relaxed it. r²SCAN at 500 eV (PAW, Γ point, dipole correction) then relaxed it for up to 12 steps, towards 0.12 eV/Å. Atoms tagged 0 stayed where the potentials put them, and those tagged 2 moved as one body. The undoped stacks' and crystalline oxides' values were calculated beforehand in the DFT code, with the same PAW files. A threshold shift is the vacuum step of a blank, which is the same stack with a layer of HfO₂, less this stack's. In trials with Tc alone, no chain of bonds joined the silica to the hafnia in 8 of 11 cells. The shift of such a cell is that of two separate faces with the oxide between them, and not of a bonded gate stack.", "check_against_measurements": "This method missed its check: for six elements, differences between mean shifts were 0.32 V off, where 0.25 was allowed and predicting no change gives 0.44. That supports a large change's direction, and not its size. The other quantities are unchecked. No measured shift was compared for Ba. No measured shift was compared for Tc.", "limits": "There is no silicon channel, gate metal or fixed charge, and the layer was put at the interface by hand. The potentials have no explicit long-range electrostatics. PET-MAD's energies favour large dipoles more than r²SCAN's do, so it probably exaggerates differences between layers. The slab's free faces can set its gap. The melt's height is fixed by an assumed volume for each oxide, which the added thickness mostly repeats.", "note": "This is one small glass. Its step scatters from glass to glass by 0.6 to 1.2 V, depending on the layer, so only the mean of many is a prediction. A state's shares are as the DFT code divides it among the atoms, and another division would give other shares.", "zero_of_the_shifts": "The blank only adds HfO₂ to HfO₂, which should shift nothing, yet its vacuum step lies 0.26 ± 0.05 V from that of the stack with no layer, for an unknown cause. So the zero of these shifts is unsure by about that much, and those from the blank were mostly more negative than the measured ones.", "left_out_of_the_mean_because": "the gap was under 0.2 eV", "r2SCAN": {"vacuum_step_hafnia_less_silica_eV": 0.423, "slab_gap_eV": 0.135, "highest_filled_state_shares": {"O": 0.93, "Si": 0.0, "Hf": 0.06, "Tc": 0.01, "Ba": 0.0}, "lowest_empty_state_shares": {"O": 0.47, "Si": 0.0, "Hf": 0.03, "Tc": 0.5, "Ba": 0.0}, "threshold_shift_V": -0.877, "largest_force_left_eV_per_angstrom": 0.505, "dopants": {"Ba": {"effective_coordination_number": 5.37, "oxygen_bond_angstrom": 2.703, "share_of_its_oxygens_on_Si": 0.5, "share_of_its_oxygens_on_Hf": 0.25}, "Tc": {"effective_coordination_number": 3.97, "oxygen_bond_angstrom": 1.726, "share_of_its_oxygens_on_Si": 0.08, "share_of_its_oxygens_on_Hf": 0.36}}, "Si_O_Si_bridges": 46, "oxygens_on_one_Si": 4, "O_O_bonds": 0}, "structure_from_the_learned_potentials": {"cell_angstrom": [10.5, 10.5, 32.0], "elements": "O O Si Si Si O O O Si O O Si O O Si O Si O Si Si O O O O O Si O Si O O O O Si O Si Si O O Si O O O O Si O O O O O O Si O O Si O O O O O O Si O Si O Si Si O O O Si Si O O O O O O O Hf O O Hf O Hf O Hf Hf O Hf O Hf Hf O O Hf O O O Hf O O O O O O Hf O O Hf O O Hf O O Hf O Hf O Hf O Hf Hf Hf O Hf O Hf O O O Hf O O O O O O O O O Hf O O Hf O Tc Tc O Ba O O O O O O O O O Tc O Tc O Tc O O Tc Ba O O O O O O O O", "tags": "1110001110011001101110100001111000000010001001111010111100111110101110002211112111212211122112112221222112211121111121111221221112121211221111121111111111111111111111111111111", "positions_angstrom": [[5.524, 2.312, 12.942], [9.215, 0.905, 10.68], [0.843, 6.535, 10.954], [5.177, 0.056, 6.933], [10.236, 8.836, 7.319], [8.065, 0.122, 8.632], [1.568, 2.554, 10.244], [1.622, 10.406, 10.615], [6.298, 1.044, 13.648], [1.141, 4.42, 7.713], [4.697, 5.555, 5.753], [1.466, 3.478, 11.601], [5.865, 4.952, 12.627], [2.021, 5.082, 5.348], [1.091, 3.98, 6.146], [1.473, 7.886, 11.569], [4.655, 9.114, 12.381], [6.965, 6.523, 6.896], [9.074, 10.045, 9.743], [4.809, 4.789, 9.557], [1.144, 6.484, 9.362], [5.476, 10.496, 8.496], [8.037, 6.838, 9.273], [4.266, 1.364, 6.534], [8.49, 2.088, 6.904], [3.159, 6.142, 5.878], [2.283, 10.496, 5.563], [5.204, 0.28, 10.029], [2.449, 3.054, 12.733], [7.605, 3.087, 11.551], [5.162, 6.152, 10.386], [9.384, 10.019, 6.523], [2.674, 8.983, 6.076], [4.204, 9.258, 6.654], [2.622, 1.268, 6.546], [8.585, 3.684, 6.56], [8.774, 4.814, 7.74], [2.877, 6.382, 7.466], [2.271, 1.152, 9.764], [6.706, 0.15, 6.327], [2.934, 7.616, 5.194], [1.292, 8.655, 6.908], [8.101, 0.715, 19.336], [8.154, 0.487, 7.054], [1.854, 2.555, 5.968], [8.499, 8.953, 10.786], [3.208, 4.684, 9.368], [5.466, 10.167, 13.344], [5.254, 3.561, 10.516], [9.471, 7.399, 7.126], [6.046, 3.498, 11.929], [7.084, 4.106, 5.969], [7.264, 6.96, 11.804], [7.872, 1.488, 11.379], [6.51, 0.977, 10.666], [5.03, 9.376, 10.83], [10.009, 3.853, 5.713], [5.543, 4.683, 8.116], [3.122, 9.549, 12.642], [9.757, 6.601, 11.243], [8.411, 7.329, 10.757], [4.904, 7.539, 12.675], [1.595, 9.466, 11.992], [2.164, 1.002, 8.106], [5.761, 6.402, 11.884], [2.068, 5.464, 8.529], [1.42, 5.104, 11.443], [3.853, 1.16, 10.17], [7.788, 0.878, 12.922], [8.352, 6.4, 7.759], [6.032, 5.204, 6.643], [10.206, 9.215, 8.9], [9.439, 3.276, 25.161], [1.933, 10.137, 24.542], [4.806, 3.587, 21.9], [7.706, 6.712, 21.218], [3.502, 8.898, 16.51], [2.938, 8.104, 23.097], [3.376, 8.537, 24.991], [2.338, 3.322, 21.06], [7.711, 4.436, 23.167], [6.334, 7.482, 22.79], [10.018, 8.62, 26.805], [5.851, 3.617, 23.756], [1.964, 1.542, 26.467], [3.145, 1.5, 24.804], [8.615, 4.71, 21.412], [5.091, 5.606, 23.949], [4.004, 2.943, 17.846], [4.193, 3.319, 24.957], [8.75, 1.358, 24.956], [0.7, 0.015, 22.876], [0.399, 8.61, 22.138], [6.874, 4.693, 25.701], [6.153, 10.463, 23.754], [5.265, 9.195, 22.19], [9.83, 6.97, 24.92], [7.276, 7.683, 26.732], [6.001, 6.557, 25.78], [7.513, 0.821, 22.389], [9.944, 10.112, 24.666], [1.569, 3.492, 24.667], [2.045, 8.588, 26.621], [2.093, 1.693, 22.971], [8.317, 1.74, 16.67], [0.69, 6.863, 26.381], [1.787, 6.752, 24.682], [7.663, 7.456, 18.055], [3.679, 5.035, 20.999], [2.472, 5.059, 22.911], [1.956, 4.968, 26.69], [1.013, 9.468, 20.016], [2.418, 10.265, 21.436], [6.982, 8.9, 20.145], [3.156, 10.352, 17.967], [7.638, 8.904, 23.251], [8.784, 5.18, 24.922], [4.648, 1.349, 23.113], [1.042, 3.498, 22.616], [3.419, 1.304, 16.699], [1.208, 6.856, 22.705], [3.087, 5.113, 24.981], [0.576, 3.325, 26.361], [2.262, 6.771, 20.996], [8.446, 8.48, 25.327], [9.96, 1.36, 26.649], [3.708, 8.346, 21.263], [10.279, 5.326, 22.797], [4.91, 6.692, 21.326], [7.443, 10.273, 25.325], [3.607, 1.758, 21.415], [9.98, 5.151, 26.702], [9.826, 8.272, 19.558], [5.46, 8.328, 24.543], [7.511, 6.756, 24.339], [5.017, 7.209, 18.239], [4.006, 6.704, 26.042], [4.372, 10.461, 25.228], [5.522, 0.755, 20.591], [3.007, 8.9, 19.451], [8.799, 1.66, 21.239], [6.869, 2.058, 24.54], [10.08, 3.33, 21.258], [0.752, 10.21, 26.255], [6.01, 7.773, 15.714], [10.143, 3.619, 13.936], [4.606, 7.469, 16.617], [2.173, 3.606, 17.176], [2.951, 1.288, 14.268], [3.839, 6.081, 16.044], [10.195, 4.92, 16.736], [1.057, 5.256, 19.139], [5.582, 10.114, 18.111], [4.071, 4.42, 19.179], [7.636, 3.219, 20.71], [7.504, 4.229, 16.915], [8.492, 3.751, 14.234], [0.267, 2.296, 14.883], [6.862, 2.7, 16.731], [10.427, 0.393, 20.907], [8.386, 7.276, 19.539], [0.636, 10.002, 13.141], [0.649, 4.161, 17.912], [5.199, 3.23, 16.119], [9.967, 1.666, 23.169], [6.55, 10.456, 19.5], [9.368, 10.487, 14.944], [10.29, 2.853, 18.558], [3.539, 1.484, 19.284], [9.044, 5.656, 19.475], [6.508, 1.224, 15.196], [6.114, 2.252, 18.265], [10.366, 3.204, 12.185], [0.413, 5.072, 14.209], [1.198, 10.298, 18.247]]}, "structure_after_r2SCAN": {"cell_angstrom": [10.5, 10.5, 32.0], "elements": "O O Si Si Si O O O Si O O Si O O Si O Si O Si Si O O O O O Si O Si O O O O Si O Si Si O O Si O O O O Si O O O O O O Si O O Si O O O O O O Si O Si O Si Si O O O Si Si O O O O O O O Hf O O Hf O Hf O Hf Hf O Hf O Hf Hf O O Hf O O O Hf O O O O O O Hf O O Hf O O Hf O O Hf O Hf O Hf O Hf Hf Hf O Hf O Hf O O O Hf O O O O O O O O O Hf O O Hf O Tc Tc O Ba O O O O O O O O O Tc O Tc O Tc O O Tc Ba O O O O O O O O", "tags": "1110001110011001101110100001111000000010001001111010111100111110101110002211112111212211122112112221222112211121111121111221221112121211221111121111111111111111111111111111111", "positions_angstrom": [[5.662, 2.345, 13.062], [9.25, 0.946, 10.611], [0.9, 6.474, 10.985], [5.177, 0.056, 6.933], [10.236, 8.836, 7.319], [8.065, 0.122, 8.632], [1.563, 2.505, 10.286], [1.729, 10.318, 10.543], [6.424, 0.986, 13.612], [1.141, 4.42, 7.713], [4.697, 5.555, 5.753], [1.469, 3.38, 11.679], [5.888, 4.977, 12.641], [2.021, 5.082, 5.348], [1.091, 3.98, 6.146], [1.686, 7.772, 11.516], [4.638, 9.153, 12.393], [6.965, 6.523, 6.896], [9.085, 10.055, 9.737], [4.824, 4.788, 9.576], [1.118, 6.424, 9.382], [5.476, 10.496, 8.496], [8.088, 6.818, 9.289], [4.266, 1.364, 6.534], [8.49, 2.088, 6.904], [3.159, 6.142, 5.878], [2.283, 10.496, 5.563], [5.208, 0.318, 10.023], [2.435, 2.914, 12.809], [7.638, 3.117, 11.536], [5.195, 6.158, 10.387], [9.384, 10.019, 6.523], [2.674, 8.983, 6.076], [4.204, 9.258, 6.654], [2.622, 1.268, 6.546], [8.585, 3.684, 6.56], [8.774, 4.814, 7.74], [2.877, 6.382, 7.466], [2.298, 1.136, 9.765], [6.706, 0.15, 6.327], [2.934, 7.616, 5.194], [1.292, 8.655, 6.908], [8.062, -0.988, 19.535], [8.154, 0.487, 7.054], [1.854, 2.555, 5.968], [8.489, 8.97, 10.77], [3.219, 4.701, 9.376], [5.488, 10.182, 13.34], [5.266, 3.577, 10.564], [9.471, 7.399, 7.126], [6.088, 3.516, 11.966], [7.084, 4.106, 5.969], [7.309, 6.957, 11.806], [7.903, 1.522, 11.309], [6.52, 1.04, 10.618], [5.014, 9.433, 10.844], [10.009, 3.853, 5.713], [5.543, 4.683, 8.116], [3.111, 9.572, 12.695], [9.825, 6.681, 11.292], [8.46, 7.344, 10.764], [4.944, 7.577, 12.664], [1.664, 9.372, 11.912], [2.164, 1.002, 8.106], [5.792, 6.424, 11.886], [2.068, 5.464, 8.529], [1.388, 5.014, 11.492], [3.881, 1.228, 10.138], [7.851, 0.832, 12.801], [8.352, 6.4, 7.759], [6.032, 5.204, 6.643], [10.206, 9.215, 8.9], [9.498, 1.45, 25.431], [1.992, 8.31, 24.812], [4.894, 1.771, 22.217], [7.827, 4.959, 21.501], [3.46, 7.131, 16.696], [3.007, 6.295, 23.357], [3.434, 6.711, 25.261], [2.402, 1.511, 21.367], [7.797, 2.611, 23.422], [6.357, 5.677, 23.083], [10.076, 6.794, 27.076], [5.923, 1.818, 24.041], [2.022, -0.284, 26.737], [3.203, -0.326, 25.074], [8.704, 2.895, 21.684], [5.149, 3.804, 24.193], [4.001, 1.212, 18.246], [4.252, 1.492, 25.227], [8.809, -0.469, 25.226], [0.706, -1.818, 23.148], [0.446, 6.789, 22.388], [6.933, 2.867, 25.972], [6.205, 8.646, 23.993], [5.307, 7.381, 22.461], [9.888, 5.144, 25.19], [7.335, 5.857, 27.002], [6.06, 4.731, 26.051], [7.447, -1.086, 22.418], [10.003, 8.286, 24.936], [1.627, 1.666, 24.938], [2.103, 6.762, 26.891], [2.066, -0.138, 23.249], [8.208, 0.344, 17.012], [0.749, 5.037, 26.651], [1.846, 4.926, 24.952], [7.532, 5.566, 18.415], [3.783, 3.246, 21.382], [2.531, 3.258, 23.184], [2.015, 3.141, 26.96], [1.076, 7.685, 20.231], [2.45, 8.45, 21.689], [7.029, 7.106, 20.38], [3.158, 8.643, 18.11], [7.689, 7.088, 23.514], [8.842, 3.354, 25.192], [4.626, -0.513, 23.371], [1.105, 1.703, 22.887], [3.38, -0.293, 16.924], [1.283, 5.069, 22.978], [3.146, 3.287, 25.252], [0.634, 1.499, 26.632], [2.344, 4.996, 21.265], [8.505, 6.654, 25.597], [10.018, -0.466, 26.919], [3.759, 6.562, 21.5], [10.354, 3.526, 23.046], [5.007, 4.916, 21.551], [7.502, 8.447, 25.595], [3.587, -0.114, 21.695], [10.039, 3.325, 26.972], [9.806, 6.471, 19.764], [5.519, 6.502, 24.814], [7.564, 4.931, 24.606], [4.842, 5.003, 17.901], [4.064, 4.877, 26.312], [4.43, 8.635, 25.499], [5.448, -1.066, 20.822], [3.109, 7.189, 19.661], [8.826, -0.168, 21.472], [6.942, 0.19, 24.667], [10.152, 1.505, 21.516], [0.81, 8.384, 26.525], [5.871, 6.109, 15.603], [10.225, 3.295, 14.092], [4.448, 5.655, 16.401], [2.314, 2.178, 17.307], [3.167, 1.613, 14.743], [3.62, 4.468, 15.498], [10.317, 3.511, 16.925], [1.092, 3.634, 19.394], [5.658, 8.396, 18.353], [4.011, 2.684, 19.538], [7.721, 1.444, 20.928], [7.499, 2.892, 17.456], [8.592, 3.482, 14.414], [0.299, 1.807, 14.789], [6.839, 1.406, 17.099], [10.465, -1.43, 21.143], [8.41, 5.424, 19.82], [0.489, 9.741, 12.882], [0.76, 2.66, 18.055], [5.11, 1.886, 16.566], [9.888, -0.214, 23.402], [6.567, 8.676, 19.794], [9.403, 9.981, 14.697], [10.467, 1.259, 18.564], [3.513, -0.314, 19.542], [9.096, 3.846, 19.682], [6.9, 0.934, 15.124], [6.061, 0.724, 18.552], [10.376, 3.116, 12.295], [0.578, 4.654, 14.561], [1.23, 8.544, 18.492]]}, "run_times": ["melt and quench of 2 cells with the learned potential PET-MAD, 64 runs (175 atoms): 2,248 to 10,662 s each on 4 vCPUs (AMD EPYC, Intel Xeon).", "r²SCAN relaxation, 127 runs (175 atoms): 218 to 2,602 s each on 16 vCPUs (AMD EPYC, Intel Xeon).", "HSE06 single point, 2 runs (175 atoms): 895 to 1,028 s each on 16 vCPUs (AMD EPYC)."]}